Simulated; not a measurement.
{"formula": "FeRhSn4", "space_group": "I422", "property": "orbital make-up of the electronic states", "method": {"name": "r²SCAN, with Löwdin's projections of the states", "program": "our DFT code", "known_error": "In our tests on 61 crystals, our DFT code and VASP agreed within 0.05 eV on a centre and 1 point on a share nine times in ten, but another choice of orbitals often changes a share by 10 to 60% of itself, and typically moves a centre by 0.1 eV, or by 0.3 for an early metal's d and 0.7 for a metal's p."}, "notes": ["Our DFT code projects the states on free atoms' orbitals, made orthogonal by Löwdin's method, and our own script averages over energy, so counts and shares are approximate.", "A shell's centre is the mean energy of the middle 80% of its filled states, over all its element's atoms, and its marks are the means around their 10% and 90% points. Its count includes its share of the bonds, so a formally empty shell has one too.", "Energies are from the Fermi level, and states are counted down to −12 eV, or −17 for Sn 5s and Sn 5p. A shell may have gaps between its marks, so its centre is a mean and needn't be a level. Weight in a distant band can pull a mark far out, and the centre too.", "Densities of states are of both spins, and are converged to about 5%, except beside narrow peaks and in dips. Those at the Fermi level are averaged over about 0.1 eV, so beside a steep edge they take in its tail.", "The rest of the states lies in shells that aren't named, such as most elements' outer s, or in no orbital, as between the atoms. Most metals' empty p shells aren't projected on, so their neighbours' counts and shares take in part of that weight.", "These states are calculated without spin–orbit coupling, which would split Sn 5p.", "The remaining notes are on the crystal's structure and ground state.", "r²SCAN puts the magnetic metals Cr, Fe and Co too low in energy beside many of their compounds, so one that has been made can seem unstable, most of all where that element is among its competing phases. r²SCAN puts grey tin, the reference for Sn, about 0.1 eV per atom too far below white tin, the metal (against the real difference in Mehl et al., arXiv:2010.07168). So a metal's formation energy can be about 0.1 eV too high for each Sn atom, as our fit to measured intermetallics also finds, with a wide scatter. That changes its energy above the hull only where elemental Sn is a competing phase.", "r²SCAN can give a metal moments that are too large, or that the real one lacks, and can choose the wrong order."], "caution": "The crystal's structure or ground state is in some doubt; see the notes after the results.", "structure": {"cell": {"a": 6.582, "c": 5.457}, "sites": [["Fe", "2a", 0, 0, 0], ["Rh", "2b", 0, 0, 0.5], ["Sn", "8j", 0.1607, 0.6607, 0.25]], "relaxed_in": "r²SCAN", "starting_structure": "a calculated one from the Open Quantum Materials Database"}, "values": {"filled_shells": {"Fe 3d": {"electrons_per_atom": 6.8, "centre_eV": -2.73, "lower_mark_eV": -4.5, "upper_mark_eV": -0.7}, "Rh 4d": {"electrons_per_atom": 8.5, "centre_eV": -3.03, "lower_mark_eV": -5.0, "upper_mark_eV": -1.2}, "Sn 5s": {"electrons_per_atom": 1.5, "centre_eV": -7.36, "lower_mark_eV": -10.7, "upper_mark_eV": -2.4}, "Sn 5p": {"electrons_per_atom": 2.5, "centre_eV": -3.88, "lower_mark_eV": -8.8, "upper_mark_eV": -1.0}}, "states_at_the_fermi_level_per_eV_per_atom": 0.52, "mean_states_per_eV_per_atom_in_ranges_from_the_fermi_level": {"−1.5 to 0 eV": 0.56, "−0.3 to 0 eV": 0.47, "0 to 0.3 eV": 0.54, "0 to 1.5 eV": 0.57}, "shares_at_the_fermi_level_percent": {"Sn 5p": 33, "Fe 3d": 29, "Rh 4d": 22, "Sn 5s": 11, "the rest": 5}, "states_at_the_fermi_level_per_eV_per_atom_of_its_element": {"Fe 3d": 0.92, "Rh 4d": 0.68, "Sn 5s": 0.089, "Sn 5p": 0.26}}, "ground_state": {"method": "r²SCAN", "program": "our DFT code", "energy_above_hull_meV_per_atom": 129, "magnetic_order": "antiferromagnetic", "kind_of_order_is_decided_in_this_method": false}, "notes_on_the_results": {"notes": ["Within 1.5 eV of the Fermi level the density of states, per eV and atom and averaged over about 0.1 eV, is highest (0.77) at −1.15 eV. Within 1.5 eV of the Fermi level it is lowest (0.41) at −0.90 eV.", "The remaining notes are on the crystal's structure and ground state.", "The magnetic order is undecided, since the lowest states are too close to rank with confidence."]}, "run_times": {"this_property": ["Our DFT code, r²SCAN single point with density of states (12 atoms, 256 k-points, 1,372-point k-mesh for the density of states, spin-polarised): 95 s on 16 vCPUs (AMD EPYC)."]}}